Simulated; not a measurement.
{"step": "CH2NH* → CHNH* + H*", "face": "HfN(100)", "about": "Part of a network of reactions for the thermal atomic layer deposition of HfN on itself. The slab was cut from the crystal at rev-vdW-DF2's lattice (a = 4.529 Å), and is 6.9 Å thick, with its lowest 50% of atoms held and Hf and N outermost. In rev-vdW-DF2 it had the lowest surface energy of 6 endings with the film's own formula, of 6 low-index faces that aren't polar, each in its smallest cell. In rev-vdW-DF2's tests of this slab with Cl, CO and an adatom, a finer k-mesh than the energies' moved an energy of adsorption by up to 0.02 eV (1.1%), a wider cell (where the site was the same) by 0.01 eV (0.6%), and more held layers by 0.07 eV (3.0%), where the percentages are of those energies' mean size. Its low work function can bring the program's warning of density in the vacuum, but 7.5 Å more vacuum moved the energies of NH₃, NH₂ and Br by at most 0.001 eV (0.1% of their binding). Vibrations are taken on a rigid slab, so by the reduced mass the stretch of a bond to one of its N, other than H's, can be a quarter or more too low.", "method": "Plane-wave PAW DFT in our DFT code. rev-vdW-DF2 made the structures and vibrations, from starts that learned potentials proposed, and r²SCAN+rVV10, optB88-vdW and RPBE are single points on those structures. optB88-vdW is close kin to rev-vdW-DF2, so their agreement shows little, and RPBE has no dispersion, so it binds large fragments too weakly. A star marks what is adsorbed. Each fragment is alone in its cell on a clean face, where a film that grows is crowded and rough. Energies are electronic, with no zero-point energy unless they say so. The slab is Hf40N40, with its lowest 40 atoms held, in a cell of 1.03 nm² by 22.5 Å, with a dipole correction. Its k-mesh is 2×2 shifted for structures and 3×3 for energies, which are extrapolated from a Gaussian smearing of 0.2 eV. Each energy had a search for lower electronic states. rev-vdW-DF2's also tested for a magnet, and the other methods have spin only where it found one. Wavenumbers are with the slab held still, so by the reduced mass the stretch of a bond to one of its atoms is too low, by up to about half where that atom is much the lighter. Reactants and products are each at their lowest found, and apart, from runs that aren't among those timed here. Free molecules and solids were relaxed in rev-vdW-DF2 too, in cells and meshes of their own, and each method has one cutoff for them and the slab. Atoms count as bonded within 1.22 times the sum of their covalent radii plus 0.1 Å, and hollows of different stacking aren't told apart.", "search": "The learned potential PET-MAD began 18 scans and 40 guesses with the bonds half made, and refined the lowest, which it also tried at 24 other places. Another learned potential climbed from 32 copies of the lowest tops. DFT tried 1 of the lowest paths, and a lower one may exist. Moves between sites and conformers are taken to be faster than the step. One calculator jumped between all these structures, which is the likely cause of any warning on its trajectory's energy.", "known_errors": ["Against 15 barriers of small molecules on Ru, Rh, Ir and NiAl, derived from measurements (three are those of functionals that match molecular beams, one of them RPBE), the mean absolute error was 0.41 eV (46% of the mean size) in rev-vdW-DF2, 0.50 (55%) in r²SCAN+rVV10, 0.35 (39%) in optB88-vdW and 0.16 (18%) in RPBE. On average rev-vdW-DF2 put the 7 from the gas 0.56 eV (77%) too low, the 5 splittings on the surface 0.29 eV (31%) too low and the 3 recombinations 0.28 eV (22%) too high. In rev-vdW-DF2, 29 differences between them of over 0.2 eV (0.87 on average) were 58% off, and 86% had the right sign. So rev-vdW-DF2 missed our pass mark (0.2 eV and 25%, with differences under 50% off and 85% right in sign). RPBE met it. Trends between faces are barely tested. No measured case had a halogen, a precursor or a large ligand, or was on Mo or a silicide.", "A random 162 steps were searched again on PET-MAD alone, about three times as hard and from another seed. In rev-vdW-DF2 its top was over 0.1 eV lower (about 14% of a typical barrier) in 24, and that much higher in 11. Only 10 of the lower ones were converged saddles that lead to the products, and those were at most 0.5 eV lower.", "As a test of the program alone, VASP made r²SCAN+rVV10 single points on the same structures for 1099 steps of smaller fragments without spin. Its barriers differed from our DFT code's by a mean 0.004 eV (0.6% of their mean size), and by at most 0.03."], "outcome": "The top is a saddle that was converged on DFT's forces, with a negative curvature along its mode. DFT relaxations from its two sides gave the structures before and after it. Those could stop at 0.05 eV/Å, so either may be a shelf and no true minimum.", "top_above_the_reactants_eV": {"rev-vdW-DF2": 0.68, "r²SCAN+rVV10": 0.75, "optB88-vdW": 0.7, "RPBE": 0.79, "range": "0.11 eV, 15% of their mean size (0.07 eV without RPBE)"}, "top_above_the_free_molecule_eV": {"rev-vdW-DF2": -1.3, "r²SCAN+rVV10": -1.7, "optB88-vdW": -1.44, "RPBE": -0.66, "range": "1.04 eV, 82% of their mean size (0.40 eV without RPBE)", "signs": "agree"}, "reaction_energy_eV": {"rev-vdW-DF2": 0.15, "r²SCAN+rVV10": 0.15, "optB88-vdW": 0.09, "RPBE": 0.15, "range": "0.06 eV, 44% of their mean size (0.06 eV without RPBE)", "signs": "agree"}, "rates": {"about": "By transition-state theory, at kT/h over the highest in free energy of the top and the two sides, with no tunnelling, diffusion or count of equivalent paths. Where two fragments meet, a constant is per site, and is to be multiplied by both coverages. The adsorbate's atoms vibrate harmonically on a rigid slab, with imaginary modes and those under 50 cm⁻¹ raised to that, which understates the entropy of what is loosely bound.", "°C": [200, 300, 400], "forward": {"rev-vdW-DF2_zero_point_change_to_the_top_eV": -0.12, "rev-vdW-DF2_prefactor_over_the_top_at_300_°C_per_s": "4.0e+12", "log10_rate_constant_per_s": {"rev-vdW-DF2": [6.6, 7.7, 8.4], "r²SCAN+rVV10": [5.8, 7.0, 7.9], "optB88-vdW": [6.4, 7.5, 8.3], "RPBE": [5.4, 6.7, 7.6], "range": [1.2, 1.0, 0.8], "range_without_RPBE": [0.8, 0.7, 0.5]}}, "backward": {"rev-vdW-DF2_zero_point_change_to_the_top_eV": -0.02, "rev-vdW-DF2_prefactor_over_the_top_at_300_°C_per_s": "4.9e+12", "log10_rate_constant_per_s": {"rev-vdW-DF2": [7.2, 8.2, 8.9], "r²SCAN+rVV10": [6.4, 7.5, 8.3], "optB88-vdW": [6.4, 7.5, 8.3], "RPBE": [6.0, 7.2, 8.0], "range": [1.2, 1.0, 0.9], "range_without_RPBE": [0.8, 0.7, 0.6]}}, "from_the_gas": {"about": "Of an ideal gas that is trapped at every collision, and then either leaves or takes this step, on 15 sites a nm².", "collisions_per_site_and_s_at_10_Pa": [15000.0, 14000.0, 13000.0], "log10_chance_per_collision": {"rev-vdW-DF2": [0.0, 0.0, 0.0], "r²SCAN+rVV10": [0.0, 0.0, 0.0], "optB88-vdW": [0.0, 0.0, 0.0], "RPBE": [0.0, 0.0, 0.0], "range": [0.0, 0.0, 0.0], "range_without_RPBE": [0.0, 0.0, 0.0]}}}, "in_rev-vdW-DF2": {"apart": {"CH2NH*": "C to 1 Hf; N to 1 Hf", "CHNH*": "C to 1 Hf; N to 1 Hf", "H*": "H to 1 Hf"}, "along_the_path": {"before": {"eV_against_the_top_on_the_structures_mesh": -0.69, "parting_C1–H2_Å": 1.11, "bonded": "C to 1 Hf; N to 1 Hf"}, "top": {"eV_against_the_top_on_the_structures_mesh": 0.0, "parting_C1–H2_Å": 1.71, "bonded": "C to 1 Hf; H to 1 Hf; N to 1 Hf"}, "after": {"eV_against_the_top_on_the_structures_mesh": -0.58, "parting_C1–H2_Å": 3.4, "bonded": "C to 1 Hf; H to 1 Hf; N to 1 Hf"}}, "at_the_top": {"bonds_to_the_slab_Å": {"C1–Hf(s)": [2.27], "H2–Hf(s)": [2.1], "N4–Hf(s)": [2.22]}, "own_bonds_Å": {"C1–H3": 1.11, "C1–N4": 1.35, "N4–H5": 1.03}, "bader_charge_e": -1.14, "bader_charges_e": {"C1": 0.14, "H2": -0.35, "H3": -0.01, "N4": -1.24, "H5": 0.32}, "work_function_eV": {"clean": 2.87, "with_it": 2.94}, "d_band_centre_of_the_bonded_atoms_when_clean_eV": 1.44, "largest_move_of_a_slab_atom_Å": 0.31, "wavenumbers_cm-1": "673i 144 228 338 407 459 609 868 889 1064 1155 1274 1345 2898 3304", "structure_Å": "C1 0.00 0.00 2.18; H2 -1.18 1.11 1.65; H3 -0.43 -0.10 3.20; N4 1.27 0.44 2.13; H5 1.67 0.76 3.02; Hf(s) -0.97 -0.35 0.16; Hf(s) 2.06 0.60 0.06"}}, "notes": ["No barrier was sought between the gas and its adsorbed state."], "run_times": ["a search for a fragment's poses with the learned potential PET-MAD (85 atoms): 113 s on 16 vCPUs (Intel Xeon).", "a search for a step's saddles with the learned potential PET-MAD (85 atoms): 1,366 s on 16 vCPUs (Intel Xeon).", "rev-vdW-DF2 search for a saddle and its ends in our DFT code, with the learned potential PET-MAD choosing the steps (85 atoms): 975 s on 16 vCPUs (Intel Xeon).", "rev-vdW-DF2 relaxation of a slab in our DFT code (80 atoms): 41 s on 16 vCPUs (AMD EPYC).", "rev-vdW-DF2 single point on a slab in our DFT code, with a search for lower electronic states, 3 runs (80 to 85 atoms): 29 to 651 s each on 16 vCPUs (AMD EPYC, Intel Xeon).", "r²SCAN+rVV10 single point on a slab in our DFT code, with a search for lower electronic states, 2 runs (80 to 85 atoms): 399 to 421 s each on 16 vCPUs (Intel Xeon).", "optB88-vdW single point on a slab in our DFT code, with a search for lower electronic states, 2 runs (80 to 85 atoms): 95 to 164 s each on 16 vCPUs (AMD EPYC, Intel Xeon).", "RPBE single point on a slab in our DFT code, with a search for lower electronic states, 2 runs (80 to 85 atoms): 51 to 100 s each on 16 vCPUs (AMD EPYC).", "searches for saddles and their ends with a learned potential, and not DFT (85 atoms): 21 s on one shared H100.", "rev-vdW-DF2 force constants of an adsorbate by finite differences in our DFT code (85 atoms): 1,376 s on 16 vCPUs (Intel Xeon)."]}